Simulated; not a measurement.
{"formula": "C9H10O4", "space_group": "P2_1", "property": "Bader charges", "method": {"name": "r²SCAN+rVV10, with Bader's analysis of the density", "program": "our DFT code", "known_error": "In our tests on over 100 crystals, our DFT code's and VASP's mean charges of an element differed by 0.01 e in the median, and by about 0.3 e at most, in perchlorates, where our DFT code's match a calculation with all the electrons."}, "notes": ["Sites are numbered by element in the order of the structure's list, and are given only where an element's atoms differ by 0.05 e or more.", "A Bader charge is not an oxidation state: in a salt it's usually smaller, and in an alloy it also counts how the atoms share the space.", "Our own script averages the atoms' charges, and gives any maximum of the density on a bond between two like atoms of a non-metal or metalloid to those atoms.", "The remaining notes are on the crystal's structure and ground state.", "In a crystal of molecules, the gap in r²SCAN+rVV10 was typically 35 to 45% narrower than by G₀W₀ in our tests."], "structure": {"cell": {"a": 6.094, "b": 11.279, "c": 6.634, "beta": 114.58}, "sites": [["C", "2a", 0.0132, 0, 0.4033], ["C", "2a", 0.0379, 0.067, 0.7565], ["C", "2a", 0.079, 0.5019, 0.4363], ["C", "2a", 0.2241, 0.0608, 0.4386], ["C", "2a", 0.2477, 0.1297, 0.7913], ["C", "2a", 0.3428, 0.1245, 0.6335], ["C", "2a", 0.328, 0.8094, 0.0496], ["C", "2a", 0.3307, 0.7597, 0.6901], ["C", "2a", 0.402, 0.7158, 0.9253], ["H", "2a", 0.0312, 0.5697, 0.1172], ["H", "2a", 0.0469, 0.8561, 0.097], ["H", "2a", 0.1358, 0.7711, 0.6065], ["H", "2a", 0.2412, 0.4524, 0.4623], ["H", "2a", 0.2584, 0.4089, 0.8104], ["H", "2a", 0.2947, 0.0578, 0.3134], ["H", "2a", 0.308, 0.6332, 0.9263], ["H", "2a", 0.3854, 0.6941, 0.6002], ["H", "2a", 0.4191, 0.8441, 0.6915], ["H", "2a", 0.5076, 0.1706, 0.6579], ["O", "2a", 0.0966, 0.4379, 0.7909], ["O", "2a", 0.1034, 0.7951, 0.0197], ["O", "2a", 0.3455, 0.1961, 0.9817], ["O", "2a", 0.4598, 0.8894, 0.1584]], "relaxed_in": "r²SCAN+rVV10", "starting_structure": "a measured one from the Crystallography Open Database"}, "values": {"mean_charges_e": {"C": 0.34, "H": 0.18, "O": -1.22}, "charges_of_unlike_sites_e": {"C1": 0.48, "C2": -0.01, "C3": -0.02, "C4": -0.01, "C5": 0.49, "C6": -0.03, "C7": 1.68, "C8": -0.01, "C9": 0.52, "H1": 0.08, "H2": 0.66, "H3": 0.05, "H4": 0.07, "H5": 0.65, "H6": 0.09, "H7": 0.07, "H8": 0.03, "H9": 0.03, "H10": 0.04, "O1": -1.24, "O2": -1.23, "O3": -1.15, "O4": -1.26}, "mean_basin_volumes_Å3": {"C": 9.3, "H": 5.5, "O": 16.1}}, "ground_state": {"method": "r²SCAN+rVV10", "program": "our DFT code", "energy_above_hull_meV_per_atom": 196, "magnetic_order": "none"}, "notes_on_the_results": {"notes": ["The basins leave out 2% of the cell, where the density is under 0.001 electrons per bohr³.", "The remaining notes are on the crystal's structure and ground state.", "Its volume ends 8% smaller than in the measured structure from which it began. The calculation leaves out thermal and zero-point expansion."]}, "run_times": {"this_property": ["Our DFT code, r²SCAN+rVV10 single point with Bader charges (46 atoms, 96 k-points): 60 s on 16 vCPUs (Intel Xeon)."]}}